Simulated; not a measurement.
{"formula": "LiYPtSn", "space_group": "F-43m", "property": "spin–orbit splittings at the band edges", "method": {"name": "r²SCAN with spin–orbit coupling", "program": "dft", "known_error": "In our tests on 11 semiconductors with no atom heavier than tellurium, r²SCAN's split-off energies were typically 5% under the measured ones (in Carrier and Wei, arXiv:cond-mat/0403409), while its gaps are usually too narrow, and its spin splittings have had only one test against measurement (Sakano et al., arXiv:1205.3005)."}, "notes": ["The bands, and so the gap, were made self-consistent with spin–orbit coupling, with no atom moved.", "Coordinates of k are in the reciprocal axes of the conventional cell.", "The remaining notes are on the crystal's structure and ground state.", "In an intermetallic compound, boride, carbide or silicide of a transition metal, the gap in r²SCAN can be too wide as well as too narrow."], "values": {"r²SCAN_gap_without_the_coupling_eV": 0.82, "r²SCAN_gap_with_the_coupling_eV": 0.85, "valence_top_at": "near k = (0.23, 0.23, 0)", "conduction_bottom_at": "near k = (0.98, 0.02, 0)", "valence_spin_splitting_meV": 30, "conduction_spin_splitting_meV": 8, "conduction_spin_splitting_coefficient_α_eV_Å": 0.2}, "structure": {"cell": {"a": 6.704}, "sites": [["Li", "4a", 0, 0, 0], ["Y", "4c", 0.25, 0.25, 0.25], ["Pt", "4b", 0.5, 0.5, 0.5], ["Sn", "4d", 0.75, 0.75, 0.75]], "relaxed_in": "r²SCAN", "starting_structure": "a calculated one from the Open Quantum Materials Database"}, "ground_state": {"method": "r²SCAN", "program": "dft", "energy_above_hull_meV_per_atom": 0, "magnetic_order": "none"}, "notes_on_the_results": {"notes": ["Without the coupling, neither edge is a threefold level that lies clear of the other bands, so no split-off energy is given.", "Spins at the valence edge: the band's two branches lie 30 meV apart. The edge is a valley away from the k-points at which time reversal makes them meet, so it has no linear coefficient.", "Spins at the conduction edge: the band's two branches lie 8.0 meV apart. The edge lies 0.028 Å⁻¹ from X, where time reversal makes them meet, and 2.0 meV lower than the band there. Near X they part by 2αk, with a linear coefficient α of 0.20 eV Å across [1 0 0] and next to nothing along it. The spins turn the opposite way to k as k goes round the point, in Dresselhaus's pattern. Their component along any one axis makes up at most 50% of their squared length, with each direction of k weighted by its splitting squared. The points that are equivalent to it, or nearly, have other axes, and over them all the share is 33%. Rashba's pattern makes up 0% of the spins' squared length, with the same weights."]}, "run_times": {"this_property": ["r²SCAN+SOC single point with band energies (4 atoms, 6×6×6 k-mesh, with a search for the band edges over many further k-points): 5 s on 4 vCPUs (AMD EPYC)."]}}